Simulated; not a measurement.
{"formula": "Mg3ZnO4", "space_group": "Cm", "property": "surface energy and band edges", "of": {"face": "(0 0 1)", "terminations": ["Mg, with O at 1.09 Å, O at 1.51 Å and Mg at 2.04 Å beneath it as cut", "Zn, with O at 0.56 Å beneath it as cut"]}, "method": {"name": "r²SCAN on a slab", "program": "dft"}, "notes": ["The cut breaks 10.5 Mg–O (1.97 to 1.99 Å) and 5.2 Zn–O (1.97 Å) bonds per nm², for the two new faces together.", "The slab's two sides differ, so its energy and stress are their means, and any pair of numbers is in the order of the terminations.", "The slab is bare and stoichiometric. A learned potential (PET-OMat) chose its cut.", "The remaining notes are on the crystal's structure and ground state.", "The gap in r²SCAN is typically 20 to 30% too narrow, by our tests."], "caution": "Some of these results are doubtful; see the notes after them.", "values": {"mean_surface_energy_J_per_m2": null, "ionisation_energy_eV": null, "electron_affinity_eV": null}, "structure": {"cell": {"a": 11.656, "b": 3.274, "c": 5.655, "beta": 119}, "sites": [["Mg", "2a", 0, 0, 0], ["Mg", "2a", 0.2488, 0, 0.915], ["Mg", "2a", 0.498, 0, 0.5028], ["Zn", "2a", 0.7461, 0, 0.4172], ["O", "2a", 0.0554, 0, 0.723], ["O", "2a", 0.3032, 0, 0.3046], ["O", "2a", 0.5503, 0, 0.2197], ["O", "2a", 0.8053, 0, 0.8086]], "relaxed_in": "r²SCAN", "starting_structure": "an ordered model of a disordered alloy, made by putting other elements into a structure from the Materials Project or the Crystallography Open Database and relaxing it with the learned potential PET-OMat", "slab": {"atoms": 40, "thickness_A": 24.7, "surface_cell": {"a": 3.27, "b": 6.05, "gamma": 74.3}}}, "ground_state": {"method": "r²SCAN", "program": "dft", "energy_above_hull_meV_per_atom": 82, "magnetic_order": "none"}, "notes_on_the_results": {"notes": ["As cut, the slab has an electric field inside, from a polar cut or from charge that passes between its sides, and it wasn't relaxed. Another termination of this face needn't have one. Such a field tilts a slab's levels, and makes its energy depend on its thickness. So its figures are unreliable, and none is given as a value.", "The remaining notes are on the crystal's structure and ground state.", "Another structure of this formula, one from the Materials Project in space group Pm-3m, lies 60 meV per atom below the crystal."], "on_the_method": {"known_error": "None applies, since it gives no value."}}, "run_times": {"this_property": ["The learned potential PET-OMat, first guess at the structure, which DFT may not use (8 atoms): 8 s on 4 vCPUs (Intel Xeon).", "The learned potential PET-OMat, screening and relaxations of candidate slabs, 5 runs (at most 128 atoms): from 26 s (1 face) to 4.2 min (14 faces) on 16 vCPUs (AMD EPYC), summing to 7.1 min.", "r²SCAN single point, 16 runs: from 14 s (32 atoms, 16 k-points, cell with vacuum) to 2.4 min (40 atoms, 153 k-points, cell with vacuum) on 16 vCPUs (AMD EPYC), summing to 9.2 min.", "r²SCAN single point, 8 runs: from 8 s (8 atoms, 144 k-points) to 34 s (32 atoms, 14 k-points, cell with vacuum) on 4 vCPUs (AMD EPYC), summing to 1.9 min.", "r²SCAN relaxation in a fixed cell, 6 runs (cell with vacuum): from 13 s (32 atoms, 10 k-points, 4 steps) to 45 s (48 atoms, 9 k-points, 5 steps) on 16 vCPUs, summing to 2.8 min.", "r²SCAN single point with band energies, 3 runs (cell with vacuum): from 32 s (48 atoms, 14 k-points, bands at 23 k-points) to 90 s (88 atoms, 8 k-points, bands at 22 k-points) on 16 vCPUs (AMD EPYC), summing to 2.8 min.", "r²SCAN single point with band energies, 2 runs (8 atoms, bands at 1 k-point): 6 s (48 k-points) and 6 s (80 k-points) on 4 vCPUs (AMD EPYC).", "HSE06 single point (8 atoms, 48 k-points): 7 s on 16 vCPUs (AMD EPYC).", "HSE06 single point, 3 runs (cell with vacuum): from 3.0 min (32 atoms, 4 k-points) to 7.5 min (56 atoms, 6 k-points) on 16 vCPUs (AMD EPYC), summing to 14 min.", "Together these used 9.7 vCPU-hours.", "These runs were for 6 cuts of its faces together."]}}